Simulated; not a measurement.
{"material": "amorphous W₇₇N₁₈Si₅", "nominal_atomic_percent": {"N": 18.0, "Si": 5.0, "W": 77.0}, "how_its_cells_were_made": "The learned potential PET-MAD-S 1.6 cooled 6 melts of about 100 atoms (starting temperature 4400 to 4500 K) at 97 to 300 K/ps, with its pressure corrected to DFT's, to 45% of their starting temperature, and then to 300 K in a few ps. VASP, in r²SCAN at one k-point, without spin, then relaxed each glass's atoms and volume at 0 K. Springs keep nitrogen atoms from pairing while a cell is hot, so a real melt might lose that nitrogen as gas. So fast a quench leaves more disorder than a real glass has, and the composition may really crystallise or unmix. A quench can leave far fewer Si–N bonds than a sputtered film has.", "cell": "Number 3 of 6. One cell's values scatter about the glass's.", "atoms_in_the_cell": {"N": 18, "Si": 5, "W": 77}, "structure": {"method": "A learned potential's quench, relaxed in r²SCAN by VASP.", "cubic_cell_side_angstrom": 11.359, "positions_angstrom": {"N": [[8.26, 8.39, 6.35], [10.88, 7.07, 4.23], [4.92, 4.64, 4.21], [7.87, 2.58, 2.49], [6.88, 7.69, 3.78], [7.64, 11.15, 5.1], [2.51, 1.64, 9.82], [7.39, 2.76, 4.94], [7.47, 1.72, 10.42], [6.21, 0.89, 1.72], [5.03, 4.69, 10.55], [5.2, 1.44, 5.27], [4.14, 6.15, 1.71], [7.02, 4.74, 6.58], [8.89, 5.43, 4.25], [5.09, 2.17, 9.91], [6.66, 5.23, 1.85], [4.15, 2.86, 7.59]], "Si": [[5.58, 8.12, 6.97], [3.9, 2.53, 1.59], [1.54, 9.3, 7.0], [2.1, 2.67, 5.41], [10.56, 11.1, 6.25]], "W": [[6.61, 3.96, 3.36], [10.83, 4.87, 0.01], [10.07, 8.53, 5.41], [3.18, 6.95, 7.35], [9.21, 10.67, 3.92], [0.92, 10.19, 4.59], [10.38, 5.59, 5.66], [9.15, 7.07, 7.69], [8.5, 3.82, 7.63], [10.94, 2.92, 6.3], [1.56, 0.52, 6.53], [5.02, 7.85, 9.54], [10.92, 0.46, 10.97], [5.59, 9.31, 3.46], [4.31, 8.25, 1.28], [8.62, 5.39, 9.9], [11.05, 1.4, 4.2], [0.79, 2.72, 10.31], [3.9, 9.85, 7.66], [2.13, 2.74, 7.98], [8.44, 4.19, 1.2], [7.38, 1.37, 8.31], [5.32, 5.75, 5.95], [1.12, 9.6, 0.08], [2.43, 9.56, 2.56], [1.88, 4.27, 1.3], [9.26, 3.44, 3.84], [1.51, 4.89, 6.69], [10.72, 7.27, 10.01], [8.44, 8.44, 2.93], [6.47, 9.02, 0.17], [11.2, 2.73, 1.58], [3.78, 8.36, 5.01], [9.18, 1.23, 1.76], [5.9, 2.92, 6.72], [1.31, 7.37, 5.12], [2.32, 0.81, 0.45], [2.17, 8.28, 9.48], [1.69, 5.35, 9.61], [2.44, 6.63, 2.67], [8.57, 1.49, 5.91], [10.68, 9.7, 8.92], [0.92, 7.02, 0.65], [6.71, 6.04, 8.26], [6.56, 6.19, 0.07], [9.09, 7.03, 0.8], [0.4, 7.16, 7.64], [7.72, 6.66, 5.36], [3.67, 6.05, 11.11], [4.25, 2.63, 3.98], [9.29, 2.64, 10.42], [3.89, 10.14, 10.67], [1.75, 11.23, 9.09], [4.35, 0.99, 8.53], [7.47, 10.66, 1.78], [0.16, 11.16, 2.11], [6.66, 1.14, 3.66], [8.51, 10.12, 7.41], [10.36, 1.28, 8.37], [6.01, 11.27, 6.3], [6.17, 10.25, 8.91], [4.23, 4.79, 8.47], [6.62, 3.56, 10.0], [8.06, 8.26, 9.73], [2.12, 1.28, 3.13], [5.65, 0.8, 11.17], [5.37, 6.49, 3.24], [10.83, 4.55, 8.52], [9.73, 9.56, 0.51], [10.39, 5.63, 2.76], [3.52, 3.23, 10.7], [4.51, 11.27, 2.16], [8.38, 11.16, 10.23], [0.78, 4.08, 3.87], [3.05, 5.22, 4.69], [3.76, 11.21, 4.82], [11.2, 8.43, 2.73]]}}, "density": {"method": "The volume that VASP's r²SCAN gave after the learned potential's quench.", "known_error": "Against 31 measured amorphous metals it was 3% high on average, and its root-mean-square error in a change was 9%.", "g_per_cm3": 16.5}, "resistivity": {"method": "Calculated by the Kubo–Greenwood formula, in r²SCAN without spin, by our plane-wave PAW DFT code, at 500 eV on a shifted 3×3×3 mesh. The formula's delta function is broadened to a half-width of 0.1 eV at 1/e of its height. The conductivity is averaged over the axes. The structure is VASP's relaxed one, with no thermal motion, so the temperature enters only by the Fermi function. Spin–orbit coupling, localisation beyond the cell, and a real sample's impurities, voids and surfaces are left out.", "known_error": "It narrowly missed our bar on 93 measured amorphous metals with under 40% of Mn, Fe and Co. It was about 10% low on average, and the root-mean-square error of the logarithm was 26% (32% among films), against 53% for one constant. By a split made afterwards, the 71 that are based on transition metals give 21% against 28%, with 83% of clearly different pairs in the right order, where our bar is 85%. All ten that measure over 300 µΩ cm came out at 0.4 to 0.7 of that. Only one of the 93 held nitrogen, and none was a boride or phosphide of an early transition metal.", "at_300_k_microohm_cm": 166.0, "at_other_broadenings_microohm_cm": {"0.05 eV": 165.0, "0.2 eV": 162.0, "0.4 eV": 159.0}, "notes_on_the_results": {"cautions": ["Among the checked alloys that were calculated at 100 to 200 µΩ cm, one constant did as well as this method (22%), so a small difference from another such alloy may not be real."]}}, "density_of_states": {"method": "Our sums over the same levels, in r²SCAN without spin, by our plane-wave PAW DFT code, each broadened by exp(−x²/s²) with s = 0.15 eV, and counting both spins.", "known_error": "It wasn't checked against measurements. A measured Sommerfeld coefficient is larger than the bare one, by the electrons' coupling to vibrations and spins.", "at_the_fermi_level_per_ev_and_atom": 0.53}, "run_times": ["r²SCAN ground state and Kubo–Greenwood sums in our DFT code (100 atoms): 184 s on 16 vCPUs (AMD EPYC)."]}